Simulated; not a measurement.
{"formula": "Ba2CaSnSe4", "space_group": "P2/m", "property": "Seebeck coefficient against doping and temperature", "of": {"carriers": "electrons"}, "method": {"name": "Boltzmann equation at a constant relaxation time, on r²SCAN's bands with spin–orbit coupling and without rVV10", "program": "The DFT code and BoltzTraP2 26.3.1", "known_error": "In our only tests with gaps over 1 eV in r²SCAN, on three oxides and TiCoSb, whose gaps reach 2.2 eV, it fell short of all 14 measured coefficients, typically by a third."}, "notes": ["BoltzTraP2 interpolated the bands from 571 k-points that symmetry leaves distinct, and misses further points near the edges by about 1 meV.", "Each mass is that of one parabolic band with as many electrons and the same conductivity or Seebeck coefficient.", "The values without an axis are for grains of all orientations side by side. In so low a symmetry the axes are the conductivity's principal ones, which are found anew at each doping and temperature.", "While one sign of carrier conducts, the coefficient depends on how the relaxation time changes with energy, and not on its length. The second set of values has scattering in proportion to the density of states, which in doped crystals missed measurements by more, nearly always falling short, and sometimes had the wrong sign.", "The highest power factor is sought among the dopings of 10¹⁷ to 10²¹ per cm³ that give the coefficient the carriers' own sign, and leave the Fermi level within 0.5 eV of the gap.", "Doping only moves the Fermi level in the static crystal's bands, which is crude at 10²¹ per cm³. Phonon drag and polarons are left out, and whether the crystal can be so doped or so heated isn't calculated.", "The remaining notes are on the crystal's structure and ground state.", "The gap in r²SCAN+rVV10 is typically 20 to 30% too narrow, by our tests."], "caution": "Some of these results are doubtful; see the notes after them.", "values": {"net_doping_per_cm3": [1e+18, 1e+19, 1e+20, 1e+21], "seebeck_coefficient_microvolt_per_K": {"300 K": [-494, -301, -133, -39], "600 K": [-598, -401, -214, -76], "900 K": [-659, -461, -268, -109]}, "seebeck_coefficient_with_scattering_by_density_of_states_microvolt_per_K": {"300 K": [-400, -216, -89, -10], "600 K": [-523, -328, -152, -31], "900 K": [-585, -387, -199, -52]}, "seebeck_coefficient_by_axis_microvolt_per_K": {"best conducting": {"300 K": [-484, -293, -130, -49], "600 K": [-599, -402, -218, -89], "900 K": [-667, -470, -279, -122]}, "second": {"300 K": [-482, -291, -128, -37], "600 K": [-588, -392, -206, -73], "900 K": [-649, -451, -260, -108]}, "third": {"300 K": [-527, -330, -142, -28], "600 K": [-610, -412, -219, -59], "900 K": [-658, -460, -263, -89]}}, "conductivity_over_relaxation_time_1e18_per_ohm_m_s": {"300 K": [0.062, 0.61, 6.0, 54], "600 K": [0.06, 0.59, 5.9, 52], "900 K": [0.057, 0.57, 5.6, 50]}, "conductivity_over_relaxation_time_by_axis_1e18_per_ohm_m_s": {"best conducting": {"300 K": [0.072, 0.71, 6.7, 65], "600 K": [0.067, 0.67, 6.6, 65], "900 K": [0.065, 0.65, 6.5, 63]}, "second": {"300 K": [0.069, 0.68, 6.3, 52], "600 K": [0.062, 0.61, 5.9, 49], "900 K": [0.056, 0.56, 5.5, 47]}, "third": {"300 K": [0.043, 0.45, 5.2, 45], "600 K": [0.05, 0.5, 5.1, 42], "900 K": [0.049, 0.49, 4.9, 39]}}, "undoped_seebeck_coefficient_microvolt_per_K": {"900 K": -496}, "undoped_seebeck_coefficient_with_scattering_by_density_of_states_microvolt_per_K": {"900 K": -775}, "undoped_seebeck_coefficient_by_axis_microvolt_per_K": {"best conducting": {"900 K": -582}, "second": {"900 K": -360}, "third": {"900 K": -554}}, "undoped_conductivity_over_relaxation_time_1e18_per_ohm_m_s": {"900 K": 0.00023}, "undoped_conductivity_over_relaxation_time_by_axis_1e18_per_ohm_m_s": {"best conducting": {"900 K": 0.00025}, "second": {"900 K": 0.00024}, "third": {"900 K": 0.00019}}, "undoped_carriers_of_each_sign_per_cm3": {"900 K": 2900000000000000.0}, "fermi_level_above_the_conduction_band_bottom_eV": {"300 K": [-0.07, -0.01, 0.08, 0.31], "600 K": [-0.21, -0.09, 0.05, 0.29], "900 K": [-0.38, -0.2, -0.01, 0.27]}, "conductivity_mass_in_electron_masses": {"300 K": [0.46, 0.46, 0.47, 0.52], "600 K": [0.47, 0.47, 0.48, 0.54], "900 K": [0.5, 0.5, 0.5, 0.57]}, "seebeck_mass_in_electron_masses": {"300 K": [1.0, 1.0, 1.1, 1.3], "600 K": [1.1, 1.1, 1.2, 1.3], "900 K": [1.2, 1.2, 1.2, 1.3]}, "highest_power_factor_over_relaxation_time_1e10_W_per_m_K2_s": {"300 K": 11, "600 K": 33, "900 K": 60}, "doping_at_that_power_factor_per_cm3": {"300 K": 1e+20, "600 K": 4e+20, "900 K": 7e+20}, "seebeck_coefficient_at_that_power_factor_microvolt_per_K": {"300 K": -117, "600 K": -119, "900 K": -133}, "gap_of_these_bands_eV": 1.75}, "structure": {"cell": {"a": 7.681, "b": 4.445, "c": 7.739, "beta": 109.38}, "sites": [["Ba", "1a", 0, 0, 0], ["Ba", "1f", 0, 0.5, 0.5], ["Ca", "1e", 0.5, 0.5, 0], ["Sn", "1g", 0.5, 0, 0.5], ["Se", "2m", 0.2748, 0, 0.7617], ["Se", "2n", 0.2724, 0.5, 0.2532]], "relaxed_in": "r²SCAN+rVV10", "starting_structure": "a calculated one from the Alexandria database"}, "ground_state": {"method": "r²SCAN+rVV10", "program": "dft", "energy_above_hull_meV_per_atom": 75, "magnetic_order": "none"}, "notes_on_the_results": {"notes": ["The bands have a gap of 1.75 eV, against a gap of 1.76 eV without spin–orbit coupling.", "Within 0.3 eV of their bottom, the conduction bands have minima at Γ (one valley), at the zone-boundary point k = (0.5, 0.5, −0.5) (one valley, shared by 2 bands, 0.03 eV higher) and at the zone-boundary point k = (0.5, 0, 0) (one valley, 0.18 eV higher). Here k is in the reciprocal axes of the conventional cell. Valleys with a barrier of under 15 meV between them count as one.", "The undoped values hang on the gap, and the coefficient above all on the assumption that electrons and holes have the same relaxation time. At 900 K they hold only for a perfect crystal, since a real one's defects can outnumber so few carriers. At 900 K the coefficient can be tens of μV/K off, since the sums count no state over 18 kT from the Fermi level. At 300 and 600 K the gap is too wide for the sums to give them."]}, "run_times": {"this_property": ["r²SCAN single point, 2 runs (8 atoms): 8 s (36 k-points) and 13 s (144 k-points) on 4 vCPUs (AMD EPYC).", "r²SCAN single point with band energies, 2 runs (8 atoms, 36 k-points): 13 s (bands at 52 k-points) and 22 s (bands at 95 k-points) on 4 vCPUs (AMD EPYC).", "r²SCAN+SOC single point with band energies, 3 runs (8 atoms, 36 k-points): from 33 s (bands at 46 k-points) to 84 s (bands at 296 k-points) on 16 vCPUs, summing to 2.9 min.", "BoltzTraP2, band interpolation and Boltzmann transport (8 atoms, 6 bands, 571 irreducible k-points): 5 s on 4 vCPUs (Intel Xeon).", "BoltzTraP2, band interpolation and search for valleys (8 atoms, 6 bands, 571 irreducible k-points): 3 s on 4 vCPUs (Intel Xeon).", "Together these used 50 vCPU-minutes."]}}